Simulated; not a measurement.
{"formula": "K2Au2P2Se6", "space_group": "C2/m", "property": "infrared spectrum", "method": {"name": "r²SCAN+rVV10, from the harmonic vibrations at Γ and the Born charges, with the response to a field in r²SCAN", "program": "dft", "known_error": "In our tests of r²SCAN on 200 measured infrared and Raman lines of 41 crystals, half of the frequencies were within 1.6% and nine in ten within 7%, soft ones worst, but no intensity was compared with a measurement."}, "notes": ["By symmetry, the optical modes are 10Ag + 8Bg, seen in Raman spectra alone; and 6Au + 9Bu, seen in infrared spectra alone.", "Only a few kinds of bond are examined in naming a mode's motion, so it may also stretch others.", "The lines are at their harmonic, transverse frequencies. Stability away from Γ wasn't calculated. Intensities are areas, averaged over directions and for a mole of the formula as it's written. A relative one has the largest as 100, and is null where symmetry forbids the line. Brackets give the direction of the field that is absorbed. Only the main shares of the kinetic energy are given.", "The values leave out spin–orbit coupling.", "The remaining notes are on the crystal's structure and ground state.", "The gap in r²SCAN+rVV10 is typically 20 to 30% too narrow, by our tests."], "caution": "Some of these results are doubtful; see the notes after them.", "structure": {"cell": {"a": 12.111, "b": 7.197, "c": 8.119, "beta": 115.47}, "sites": [["K", "4i", 0.2, 0, 0.7439], ["Au", "4g", 0, 0.2392, 0], ["P", "4i", 0.4767, 0, 0.3498], ["Se", "4i", 0.2822, 0, 0.1941], ["Se", "8j", 0.0759, 0.2463, 0.3283]], "relaxed_in": "r²SCAN+rVV10", "starting_structure": "a calculated one from the Materials Project"}, "values": {"infrared_active_lines": 15, "strongest_line_cm-1": 472, "its_intensity_km_per_mol": 574, "total_intensity_km_per_mol": 1446, "highest_polar_longitudinal_frequency_cm-1": 487, "lines": [{"frequency_cm-1": 10, "symmetry": "Au (∥ b)", "relative_intensity": 0, "raman_active": false, "kinetic_energy": "Se 98%"}, {"frequency_cm-1": 16, "symmetry": "Bg", "relative_intensity": null, "raman_active": true, "kinetic_energy": "Se 80%, Au 16%"}, {"frequency_cm-1": 41, "symmetry": "Bg", "relative_intensity": null, "raman_active": true, "kinetic_energy": "Au 49%, Se 49%"}, {"frequency_cm-1": 42, "symmetry": "Ag", "relative_intensity": null, "raman_active": true, "kinetic_energy": "Au 97%"}, {"frequency_cm-1": 53, "symmetry": "Ag", "relative_intensity": null, "raman_active": true, "kinetic_energy": "Se 71%, K 25%"}, {"frequency_cm-1": 60, "symmetry": "Bg", "relative_intensity": null, "raman_active": true, "kinetic_energy": "Se 56%, Au 31%"}, {"frequency_cm-1": 63, "symmetry": "Au (∥ b)", "relative_intensity": 1, "raman_active": false, "kinetic_energy": "Au 54%, Se 24%, K 20%"}, {"frequency_cm-1": 65, "symmetry": "Bu (⊥ b)", "relative_intensity": 0, "raman_active": false, "kinetic_energy": "Au 59%, Se 30%"}, {"frequency_cm-1": 69, "symmetry": "Bg", "relative_intensity": null, "raman_active": true, "kinetic_energy": "Au 57%, Se 24%, K 19%"}, {"frequency_cm-1": 69, "symmetry": "Bu (⊥ b)", "relative_intensity": 0, "raman_active": false, "kinetic_energy": "Se 60%, K 22%, Au 16%"}, {"frequency_cm-1": 78, "symmetry": "Ag", "relative_intensity": null, "raman_active": true, "kinetic_energy": "Se 54%, K 44%"}, {"frequency_cm-1": 86, "symmetry": "Bu (⊥ b)", "relative_intensity": 15, "raman_active": false, "kinetic_energy": "K 76%, Se 20%"}, {"frequency_cm-1": 90, "symmetry": "Bg", "relative_intensity": null, "raman_active": true, "kinetic_energy": "K 63%, Se 27%"}, {"frequency_cm-1": 91, "symmetry": "Au (∥ b)", "relative_intensity": 16, "raman_active": false, "kinetic_energy": "K 70%, Se 24%"}, {"frequency_cm-1": 98, "symmetry": "Ag", "relative_intensity": null, "raman_active": true, "kinetic_energy": "K 78%, Se 19%"}, {"frequency_cm-1": 105, "symmetry": "Bu (⊥ b)", "relative_intensity": 12, "raman_active": false, "kinetic_energy": "K 59%, Se 40%"}, {"frequency_cm-1": 113, "symmetry": "Ag", "relative_intensity": null, "raman_active": true, "kinetic_energy": "Se 55%, K 45%"}, {"frequency_cm-1": 124, "symmetry": "Au (∥ b)", "relative_intensity": 0, "raman_active": false, "kinetic_energy": "Se 88%"}, {"frequency_cm-1": 124, "symmetry": "Bu (⊥ b)", "relative_intensity": 6, "raman_active": false, "kinetic_energy": "Se 75%, K 20%"}, {"frequency_cm-1": 137, "symmetry": "Bg", "relative_intensity": null, "raman_active": true, "kinetic_energy": "Se 88%"}, {"frequency_cm-1": 149, "symmetry": "Ag", "relative_intensity": null, "raman_active": true, "kinetic_energy": "Se 85%"}, {"frequency_cm-1": 194, "symmetry": "Bu (⊥ b)", "relative_intensity": 2, "raman_active": false, "kinetic_energy": "Se 60%, P 29%"}, {"frequency_cm-1": 202, "symmetry": "Au (∥ b)", "relative_intensity": 0, "raman_active": false, "kinetic_energy": "Se 100%"}, {"frequency_cm-1": 213, "symmetry": "Ag", "relative_intensity": null, "raman_active": true, "kinetic_energy": "Se 99%"}, {"frequency_cm-1": 231, "symmetry": "Ag", "relative_intensity": null, "raman_active": true, "kinetic_energy": "Se 99%"}, {"frequency_cm-1": 236, "symmetry": "Bg", "relative_intensity": null, "raman_active": true, "kinetic_energy": "Se 62%, Au 38%"}, {"frequency_cm-1": 237, "symmetry": "Bu (⊥ b)", "relative_intensity": 5, "raman_active": false, "kinetic_energy": "Se 66%, Au 34%"}, {"frequency_cm-1": 284, "symmetry": "Bu (⊥ b)", "relative_intensity": 38, "raman_active": false, "kinetic_energy": "P 63%, Se 36%"}, {"frequency_cm-1": 415, "symmetry": "Au (∥ b)", "relative_intensity": 54, "raman_active": false, "kinetic_energy": "P 81%, Se 19%", "motion": "stretches P–Se"}, {"frequency_cm-1": 427, "symmetry": "Bg", "relative_intensity": null, "raman_active": true, "kinetic_energy": "P 86%", "motion": "stretches P–Se"}, {"frequency_cm-1": 452, "symmetry": "Ag", "relative_intensity": null, "raman_active": true, "kinetic_energy": "P 96%", "motion": "stretches P–P"}, {"frequency_cm-1": 472, "symmetry": "Bu (⊥ b)", "relative_intensity": 100, "raman_active": false, "kinetic_energy": "P 81%, Se 19%", "motion": "stretches P–Se"}, {"frequency_cm-1": 500, "symmetry": "Ag", "relative_intensity": null, "raman_active": true, "kinetic_energy": "P 87%", "motion": "stretches P–Se"}]}, "ground_state": {"method": "r²SCAN+rVV10", "program": "dft", "energy_above_hull_meV_per_atom": 0, "magnetic_order": "none"}, "notes_on_the_results": {"notes": ["The Born charges, as means over directions and each element's atoms, are 1.31 for K, 0.25 for Au, 1.91 for P and −1.16 for Se. A line's dipole needn't follow from the mean Born charges, since their principal values run from −0.14 to 0.89 for Au, from 1.41 to 2.46 for P and from −2.57 to −0.35 for Se.", "The polar mode at 10 cm⁻¹ is so soft that a small error in the forces would move it far.", "The lowest vibration at Γ, at 10 cm⁻¹, is too near zero to tell whether the crystal would distort."]}, "run_times": {"this_property": ["r²SCAN+rVV10 finite-difference Γ-point phonons with their ground state, 2 runs (12 atoms): 3.0 min (72 k-points) and 8.9 min (288 k-points) on 16 vCPUs (Intel Xeon).", "r²SCAN DFPT permittivity and Born charges with their ground state (12 atoms, 72 k-points, further k-points of its own for the field's response): 67 s on 16 vCPUs (AMD EPYC).", "Together these used 3.5 vCPU-hours."]}}